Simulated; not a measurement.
{"formula": "TiPd5Au2", "space_group": "I4/mmm", "property": "Mössbauer parameters", "of": {"nucleus": "197Au"}, "method": {"name": "r²SCAN", "program": "dft", "known_error": "Those of linear gold(I) were 11 to 38% too small, and those of square-planar gold(III) up to 1.9 mm/s off, most of all where the measured one is near zero."}, "notes": ["Spin–orbit coupling is left out, which can move the gradients at and beside Au. In our tests it moved some heavy elements' by next to nothing, and Bi's in Bi₂Se₃ by over half."], "values": {"sites": {"Au": {"isomer_shift_mm_per_s": null, "quadrupole_splitting_mm_per_s": 0.38, "Vzz_1e21_V_per_m2": 3.57, "asymmetry": 0, "Vzz_axis": "along c"}}}, "structure": {"cell": {"a": 4.006, "c": 15.461}, "sites": [["Ti", "2a", 0, 0, 0], ["Pd", "2b", 0, 0, 0.5], ["Pd", "8g", 0, 0.5, 0.1179], ["Au", "4e", 0, 0, 0.2521]], "relaxed_in": "r²SCAN", "starting_structure": "a guess, made by putting other elements into another crystal's structure, and relaxing or resizing it with learned potentials"}, "ground_state": {"method": "r²SCAN", "program": "dft", "energy_above_hull_meV_per_atom": 4, "magnetic_order": "none"}, "notes_on_the_results": {"notes": ["The parameters are for atoms at rest. Velocities are for the γ ray of 77.3 keV. The splitting has the sign of eQVzz, for the ground level's tabulated quadrupole moment Q of +547 mb (Stone, IAEA, INDC(NDS)-0833, 2021).", "At Au the isomer shift comes out as +0.72 mm/s.", "By Löwdin's projections in the DFT code, Au's d orbitals hold 9.74 electrons, and dxy + dx²−y² − (dxz + dyz)/2 − dz² is +0.01, with z along the axis of Vzz. These counts move charge from anions to cations, so they compare only between sites with like neighbours, and to about 0.03 electron. A positive imbalance makes Vzz more positive, but uneven p orbitals, which aren't counted, often outweigh it.", "The isomer shift is against a source in Pt, from the density at the nucleus by a straight line that is fitted to the measured shifts of 12 sites. It misses those by nearly a fifth of their range, so the shift isn't given as a value."]}, "run_times": {"this_property": ["r²SCAN single point with electric field gradients (8 atoms, 3,087 k-points): 82 s on 4 vCPUs (Intel Xeon).", "r²SCAN single point with electric field gradients on a coarser k-mesh as a check (8 atoms, 1,728 k-points): 47 s on 4 vCPUs (Intel Xeon).", "r²SCAN single point (8 atoms, 800 k-points): 24 s on 4 vCPUs (AMD EPYC).", "Together these used 10 vCPU-minutes."]}}